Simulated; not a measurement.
{"formula": "La11Mg9Co4", "space_group": "Cmmm", "property": "magnetic ground state among collinear orders", "method": {"name": "r²SCAN", "program": "dft", "known_error": "On metals of V to Ni other than oxides and halides in our tests, it told rightly whether a magnet has a net moment or is an antiferromagnet in 82 of 96, made strong magnets' net moments 14% too large on average, and gave moments to 13 of 22 that have no magnetic order. Its competing phases and elements may have used any of our builds. Put on one zero, their energies agreed within 0.13 meV per atom in nine of ten, but about one magnetic run in fifty ended in another state."}, "notes": ["The moments are spins alone, and a site's is that within a sphere whose radius is about 0.4 of its atom's shortest bond.", "A label such as La1 counts that element's sites, in the structure's order.", "The polarisation is averaged over about 0.1 eV.", "Moments that are too large can reverse the polarisation's sign, as they do in iron.", "r²SCAN puts the magnetic metals Cr, Fe and Co too low in energy beside many of their compounds, so one that has been made can seem unstable, most of all where that element is among its competing phases.", "In our tests r²SCAN made most magnetic metals' net moments too large, a few by over half. A weak moment can be several times too large, and even a large one may not be real."], "caution": "Some of these results are doubtful; see the notes after them.", "structure": {"cell": {"a": 15.296, "b": 23.089, "c": 3.857}, "sites": [["La", "2a", 0, 0, 0], ["La", "4g", 0.3045, 0, 0], ["La", "4i", 0, 0.1533, 0], ["La", "4i", 0, 0.3645, 0], ["La", "8p", 0.2401, 0.3369, 0], ["Mg", "2c", 0.5, 0, 0.5], ["Mg", "8q", 0.1071, 0.2527, 0.5], ["Mg", "8q", 0.1464, 0.0714, 0.5], ["Co", "8q", 0.1357, 0.4084, 0.5]], "relaxed_in": "r²SCAN", "starting_structure": "a calculated one from the Alexandria database"}, "values": {"magnetic_order": "ferromagnetic", "kind_of_order_is_decided_in_this_method": false, "net_moment_μB_per_formula_unit": 3.46, "magnetisation_T": 0.059, "site_moments_μB": {"La1": 0.13, "La2": -0.12, "La4": -0.13, "La5": -0.14, "Co": 1.55}, "spin_polarisation_at_fermi_level_percent": 8, "list_of_orders": [{"order": "parallel spins", "energy_meV_per_magnetic_atom": 0}, {"order": "spins opposed in none of the Co–Co pairs at 3.86 Å, none at 4.15 Å, none at 4.23 Å and half at 8.11 Å", "energy_meV_per_magnetic_atom": 2.4}, {"order": "spins opposed in none of the Co–Co pairs at 3.86 Å, none at 4.15 Å, none at 4.23 Å and all at 8.11 Å", "energy_meV_per_magnetic_atom": 4.8}, {"order": "spins opposed in none of the Co–Co pairs at 3.86 Å, none at 4.15 Å, all at 4.23 Å and none at 8.11 Å", "energy_meV_per_magnetic_atom": 27}, {"order": "spins opposed in all of the Co–Co pairs at 3.86 Å, none at 4.15 Å, none at 4.23 Å and all at 8.11 Å", "energy_meV_per_magnetic_atom": 95}]}, "ground_state": {"method": "r²SCAN", "program": "dft", "energy_above_hull_meV_per_atom": 59}, "notes_on_the_results": {"notes": ["By their coarse meshes of k-points, the list's energies can be several meV off.", "The magnetic order is undecided, since the lowest states are too close to rank with confidence. One of them has opposed spins and no net moment, and the values are for another.", "This is the lowest state found from 19 collinear starts. The list's distances and energies, per Co, are from rougher runs with fewer k-points, on the structure relaxed from parallel spins. With the full k-points, and relaxed only where that promised a gain, the best other state lies 2.0 meV per Co higher. The list leaves out further states, from +30 up."]}}